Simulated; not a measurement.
{"formula": "Li3YS3", "space_group": "R-3", "property": "Bader charges", "method": {"name": "r²SCAN, with Bader's analysis of the density", "program": "our DFT code", "known_error": "In our tests on over 100 crystals, our DFT code's and VASP's mean charges of an element differed by 0.01 e in the median, and by about 0.3 e at most, in perchlorates, where our DFT code's match a calculation with all the electrons."}, "notes": ["A Bader charge is not an oxidation state: in a salt it's usually smaller, and in an alloy it also counts how the atoms share the space.", "Our own script averages the atoms' charges, and gives any maximum of the density on a bond between two like atoms of a non-metal or metalloid to those atoms.", "The remaining notes are on the crystal's structure and ground state.", "The gap in r²SCAN is typically 20 to 30% too narrow, by our tests."], "structure": {"cell": {"a": 6.966, "c": 19.305}, "sites": [["Li", "18f", 0.0102, 0.3044, 0.1215], ["Y", "6c", 0, 0, 0.3336], ["S", "18f", 0.0042, 0.3658, 0.9164]], "relaxed_in": "r²SCAN", "starting_structure": "a calculated one from the Alexandria database"}, "values": {"mean_charges_e": {"Li": 0.88, "Y": 2.04, "S": -1.56}, "mean_basin_volumes_Å3": {"Li": 3.6, "Y": 14.4, "S": 36.4}}, "ground_state": {"method": "r²SCAN", "program": "our DFT code", "energy_above_hull_meV_per_atom": 20, "magnetic_order": "none"}, "run_times": {"this_property": ["Our DFT code, r²SCAN single point with Bader charges (14 atoms, 162 k-points): 15 s on 4 vCPUs (AMD EPYC)."]}}